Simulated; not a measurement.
{"formula": "Ni3Mn3S8", "space_group": "R-3m", "property": "Bader charges", "method": {"name": "r²SCAN, with Bader's analysis of the density", "program": "our DFT code", "known_error": "In our tests on over 100 crystals, our DFT code's and VASP's mean charges of an element differed by 0.01 e in the median, and by about 0.3 e at most, in perchlorates, where our DFT code's match a calculation with all the electrons."}, "notes": ["Sites are numbered by element in the order of the structure's list, and are given only where an element's atoms differ by 0.05 e or more.", "A Bader charge is not an oxidation state: in a salt it's usually smaller, and in an alloy it also counts how the atoms share the space.", "Our own script averages the atoms' charges, and gives any maximum of the density on a bond between two like atoms of a non-metal or metalloid to those atoms.", "Electrons between the atoms, as in an electride, count as an atom's unless the density has a maximum there.", "The remaining notes are on the crystal's structure and ground state.", "Without a U, r²SCAN can turn an insulating sulfide or selenide with moments into a metal, as r²SCAN did GaV₄S₈ in our tests, though most such metals had no gap in HSE06 either.", "r²SCAN can give a metal moments that are too large, or that the real one lacks, and can choose the wrong order."], "values": {"mean_charges_e": {"Ni": 0.66, "Mn": 1.31, "S": -0.74}, "charges_of_unlike_sites_e": {"Ni1": 0.76, "Ni2": 0.61, "S1": -0.78, "S2": -0.72}, "mean_basin_volumes_Å3": {"Ni": 11.6, "Mn": 9.3, "S": 20.3}}, "structure": {"cell": {"a": 6.821, "c": 16.761}, "sites": [["Ni", "3a", 0, 0, 0], ["Ni", "6c", 0, 0, 0.3759], ["Mn", "9d", 0.5, 0, 0.5], ["S", "6c", 0, 0, 0.2458], ["S", "18h", 0.1582, 0.8418, 0.084]], "relaxed_in": "r²SCAN", "starting_structure": "a calculated one from the Alexandria database"}, "ground_state": {"method": "r²SCAN", "program": "our DFT code", "energy_above_hull_meV_per_atom": 20, "magnetic_order": "ferrimagnetic"}, "run_times": {"this_property": ["Our DFT code, r²SCAN single point with Bader charges (14 atoms, 432 k-points, spin-polarised): 50 s on 16 vCPUs (AMD EPYC)."]}}